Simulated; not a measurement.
{"formula": "Sr2BeSi2O7", "space_group": "P-42_1m", "property": "band gap", "method": {"name": "HSE06, without phonons or spin–orbit coupling, but for the values that name the coupling", "program": "dft"}, "notes": ["HSE06's band edges were sought on its k-mesh, at points where the ground state's bands lie at or near their edges, and where its own levels pointed to a narrower gap. So a place that symmetry doesn't fix is usually taken from those bands, and is only rough.", "Coordinates of k are in the reciprocal axes of the conventional cell."], "structure": {"cell": {"a": 7.578, "c": 5.228}, "sites": [["Sr", "4e", 0.1645, 0.6645, 0.4899], ["Be", "2a", 0, 0, 0], ["Si", "4e", 0.3545, 0.8545, 0.0353], ["O", "2c", 0, 0.5, 0.8488], ["O", "4e", 0.3603, 0.8603, 0.7293], ["O", "8f", 0.0827, 0.1694, 0.8319]], "relaxed_in": "r²SCAN", "starting_structure": "a guess, made by putting other elements into another crystal's structure, and relaxing or resizing it with learned potentials"}, "values": {"band_gap_eV": 6.8, "gap_type": "indirect", "valence_top_at": "near k = (0.26, 0.26, 0.5)", "conduction_bottom_at": "Γ", "least_direct_gap_eV": 7.0, "least_direct_gap_at": "Γ", "band_gap_with_spin_orbit_eV": 6.8}, "ground_state": {"method": "r²SCAN", "program": "dft", "energy_above_hull_meV_per_atom": 2, "band_gap_eV": 5.71, "magnetic_order": "none"}, "notes_on_the_results": {"notes": ["Spin–orbit coupling doesn't change the gap in r²SCAN on this structure, and so is taken not to change HSE06's."], "on_the_method": {"known_error": "In our tests on 19 crystals other than halides to which it gave over 6 eV, HSE06 missed the measured gap, mostly an edge of absorption, by 0.65 eV on average, and was usually too narrow."}}, "run_times": {"this_property": ["HSE06 single point with band energies (24 atoms, 16 k-points, bands at 1 k-point): 15 s on 16 vCPUs (AMD EPYC).", "r²SCAN+SOC single point with band energies (24 atoms, 45 k-points, with a search for the band edges over many further k-points): 45 s on 16 vCPUs (AMD EPYC).", "Together these used 16 vCPU-minutes.", "Of these, the runs added for a study of the band edges with spin–orbit coupling (methods run: r²SCAN+SOC) used 12 vCPU-minutes.", "A calculation may also rest on runs that weren't added for it."]}}